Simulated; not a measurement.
{"formula": "BaHfS3", "space_group": "C2/m", "property": "relaxed structure and formation energy", "method": {"name": "r²SCAN+rVV10", "program": "dft"}, "notes": ["A learned potential took the relaxation's first steps, and DFT finished it. No distortion of lower symmetry was looked for, except any that an order of spins or orbitals brings, so the crystal may be unstable against one.", "The values with spin–orbit coupling rest on a further run, with no atom moved. All the others leave it out.", "The hull is built from a list of measured and predicted phases of these elements, in the same method. Most of those were relaxed by a learned potential and then loosely by DFT, which in a few left the potential's cell as it was.", "In our tests the cohesive energies of 22 transition metals missed by 0.4 eV per atom on average, and a compound carries its elements' errors in proportion.", "A label such as Hf1 counts that element's sites, in the structure's order.", "The formation energy is relative to bcc Ba, hcp Hf and orthorhombic S₈."], "caution": "Some of these results are doubtful; see the notes after them.", "values": {"formation_energy_eV_per_atom": -2.113, "energy_above_hull_meV_per_atom": 51, "cohesive_energy_eV_per_atom": 5.74, "band_gap_eV": 0.63, "gap_is_direct": false, "least_direct_gap_eV": 0.65, "density_g_per_cm3": 5.43, "volume_Å3_per_atom": 25.2, "magnetic_order": "none", "formation_energy_with_spin_orbit_eV_per_atom": -2.112, "band_gap_with_spin_orbit_eV": 0.59, "least_direct_gap_with_spin_orbit_eV": 0.59, "dimensions_of_bonding": 3, "is_polar": false, "nearest_neighbours_Å": {"Hf–S": 2.53, "Ba–S": 3.17}, "neighbours": {"Ba": "11 S (9 at 3.17 to 3.46 and 2 at 4.07 Å) and 3 Hf (1 at 4.05 and 2 at 4.10 Å) [1 more S at 4.22 Å]", "Hf1": "6 S (2 at 2.53 and 4 at 2.54 Å) and 2 Hf at 3.13 Å [HfS₆ octahedron, angles 85 to 95°]", "Hf2": "6 S (4 at 2.53 and 2 at 2.54 Å) and 2 Hf at 3.13 Å [HfS₆ octahedron, angles 86 to 94°]", "S1": "2 Hf at 2.53 and 2.54 Å (76° apart) and 3 Ba (1 at 3.17 and 2 at 3.46 Å)", "S2": "2 Hf at 2.53 and 2.54 Å (76° apart) and 4 Ba (3 at 3.31 to 3.45 and 1 at 4.07 Å)"}, "lowest_mixture_of_other_formulas": [{"formula": "Ba5Hf4S13", "space_group": "I4/mmm", "share_of_atoms": 0.88, "formation_energy_eV_per_atom": -2.181, "structure_is_from": "the Materials Project"}, {"formula": "HfS2", "space_group": "P-3m1", "share_of_atoms": 0.12, "formation_energy_eV_per_atom": -1.806, "structure_is_from": "the Materials Project"}], "energy_above_that_mixture_meV_per_atom": 23}, "structure": {"cell": {"a": 11.922, "b": 6.859, "c": 6.261, "beta": 100.09}, "sites": [["Ba", "4i", 0.3351, 0, 0.2646], ["Hf", "2a", 0, 0, 0], ["Hf", "2c", 0, 0, 0.5], ["S", "4i", 0.1699, 0, 0.8082], ["S", "8j", 0.0859, 0.2513, 0.2802]], "relaxed_in": "r²SCAN+rVV10", "before_relaxation": {"source": "a calculated one from the Alexandria database", "space_group": "C2/m", "cell": {"a": 12.121, "b": 6.94, "c": 6.32, "beta": 100.71}, "sites": [["Ba", "4i", 0.3332, 0, 0.2693], ["Hf", "2a", 0, 0, 0], ["Hf", "2c", 0, 0, 0.5], ["S", "4i", 0.1683, 0, 0.8112], ["S", "8j", 0.0845, 0.2494, 0.2816]]}}, "notes_on_the_results": {"notes": ["With a gap as narrow as this crystal's, r²SCAN+rVV10 can put the wrong valley lowest, as it does in Ge.", "Through its 11 S, Ba shares faces with 4 Ba and 5 Hf, edges with 4 Ba and 1 Hf, and corners with 6 Ba and 5 Hf. Through its 6 S, Hf1 shares faces with 6 Ba and 2 Hf, and corners with 4 Ba. Through its 6 S, Hf2 shares faces with 4 Ba and 2 Hf, edges with 2 Ba, and corners with 6 Ba.", "The crystal lies 51 meV per atom above another structure of this formula, one from the Materials Project in space group Pnma. That structure has a formation energy of −2.164 eV per atom and 24.4 Å³ per atom, and is listed with 20 atoms in its primitive cell. On its own mesh of k-points, that structure's gap is 1.5 eV in r²SCAN+rVV10. The Materials Project or the COD lists a sample in that space group.", "No moments survive from a start with parallel spins.", "The band gap is indirect, from a point near k = (0, 0, 0.21) to Γ. At their nearest, the two edges' k-points lie 0.21 Å⁻¹ apart. The least direct gap lies at Γ. Here k is in the reciprocal axes of the conventional cell.", "At its size, the gap in r²SCAN+rVV10 is typically 20 to 40% too narrow, by our tests, and can be under half the real one."], "on_the_method": {"known_error": "On compounds with a large volume per atom in our tests, it missed measured formation enthalpies by 0.06 eV per atom and volumes by 1.7% on average. Its competing phases and elements may have used any of our builds. Put on one zero, their energies agreed within 0.13 meV per atom in nine of ten, but about one magnetic run in fifty ended in another state."}}, "run_times": {"relaxation_and_ground_state": ["The learned potential PET-MAD, first guess at the structure, which DFT may not use (10 atoms): 12 s on 4 vCPUs (Intel Xeon).", "r²SCAN+rVV10 single point, 2 runs (10 atoms, 48 k-points): 5 s and 11 s (spin-polarised) on 4 vCPUs (AMD EPYC).", "r²SCAN+rVV10 single point, 2 runs (10 atoms): 7 s (180 k-points) and 8 s (192 k-points) on 16 vCPUs (AMD EPYC).", "r²SCAN+rVV10 relaxation (10 atoms, 72 k-points, 5 steps): 10 s on 16 vCPUs (AMD EPYC).", "r²SCAN+rVV10 single point with band energies (10 atoms, 96 k-points, bands at 150 k-points): 7 s on 16 vCPUs (AMD EPYC).", "r²SCAN+rVV10 single point with band energies (10 atoms, 96 k-points, bands at 16 k-points): 9 s on 4 vCPUs (AMD EPYC).", "r²SCAN+rVV10+SOC single point with band energies (10 atoms, 48 k-points, bands at 11 k-points): 8 s on 16 vCPUs (AMD EPYC).", "Together these used 13 vCPU-minutes."]}}